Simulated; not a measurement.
{"formula": "TaSe2", "space_group": "Pm", "property": "band gap and magnetic moments under pressure", "method": {"name": "r²SCAN+rVV10, from cells of slightly less and more volume with the shape and atoms relaxed, at 0 K", "program": "dft", "known_error": "In our tests of r²SCAN on nine mostly stiff crystals without moments, the gap's dE/d ln V was on average 1.0 eV from the measured one and its dE/dP 7 meV per GPa, though a soft crystal's error per GPa can be many times that, and those tests say nothing of a magnet's slopes."}, "notes": ["Its molecules, chains or layers are only weakly bound to one another, so the modulus, and any slope per GPa, is rough.", "The remaining notes are on the crystal's structure and ground state.", "The ground state's two gaps alone don't show whether spin–orbit coupling has inverted the bands.", "The magnetic orders were compared without spin–orbit coupling, which is strong on Ta, and can change which is lowest.", "r²SCAN+rVV10 can choose the wrong magnetic order, or give one to a crystal that really has none."], "caution": "Some of these results are doubtful; see the notes after them.", "values": {"gap_slope_with_pressure_meV_per_GPa": -32.3, "gap_slope_with_log_volume_eV": 1.16, "least_direct_gap_slope_with_log_volume_eV": 0.22, "log_moment_slope_with_log_volume": 0.63, "hydrostatic_bulk_modulus_GPa": 35.9}, "measured": ["Measured on TaSe2 (phase not stated): bulk modulus 44 GPa."], "structure": {"cell": {"a": 5.969, "b": 3.456, "c": 6.794, "beta": 107.12}, "sites": [["Ta", "1a", 0, 0, 0], ["Ta", "1b", 0.4974, 0.5, 0.9999], ["Se", "1a", 0.245, 0, 0.7424], ["Se", "1a", 0.4179, 0, 0.258], ["Se", "1b", 0.7457, 0.5, 0.7447], ["Se", "1b", 0.9169, 0.5, 0.2558]], "relaxed_in": "r²SCAN+rVV10", "starting_structure": "a calculated one from the Alexandria database"}, "ground_state": {"method": "r²SCAN+rVV10", "program": "dft", "energy_above_hull_meV_per_atom": 0, "band_gap_eV": 0.19, "band_gap_with_spin_orbit_eV": 0.06, "magnetic_order": "antiferromagnetic"}, "notes_on_the_results": {"notes": ["With 1% less and more volume (steps of 0.01 in ln V), and the shape and atoms relaxed, in the same magnetic order, the pressure changes by +0.38 and −0.34 GPa, which is a bulk modulus of 35.9 GPa. Each 1% of volume changes a by 0.14%, b by 0.13% and c by 0.68%, and the angles too.", "The r²SCAN+rVV10 gap changes by −12 meV when squeezed and by +12 meV when stretched, so dE/d ln V is 1.16 eV and dE/dP is −32.3 meV per GPa.", "The least direct gap changes by −2 meV when squeezed and by +2 meV when stretched, so its dE/d ln V is 0.22 eV and its dE/dP is −6.0 meV per GPa.", "The integral of the spin density's size, which is 0.23 μB per atom, changes by −0.65% when squeezed and by +0.61% when stretched, so d ln m/d ln V is 0.63.", "A slope of under 1 eV in the volume is within the method's error, so even its sign is unsure.", "Spin–orbit coupling more than halves the gap in r²SCAN+rVV10, so these values, which leave it out, may be far off.", "The remaining notes are on the crystal's structure and ground state.", "The crystal's structure is within 0.1 Å of space group R3m.", "The crystal's relaxation began in space group Fmm2 with 3 atoms in the primitive cell, and didn't keep that symmetry.", "Calculated moments can open a gap as narrow as this crystal's in one that is really a metal, as r²SCAN's do in TaSe₂, though a real gap may also be wider."]}, "run_times": {"this_property": ["r²SCAN+rVV10 relaxation in a fixed cell, 9 runs (12 atoms, 144 k-points, spin-polarised): from 23 s to 80 s (both of those: 4 steps) on 16 vCPUs, summing to 6.9 min.", "r²SCAN+rVV10 single point with band energies, 3 runs (12 atoms, 144 k-points, bands at 164 k-points, spin-polarised): 25 to 66 s each on 16 vCPUs, summing to 2.6 min.", "Together these used 2.5 vCPU-hours."]}}